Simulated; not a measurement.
{"formula": "MgZn2F6", "space_group": "P-31m", "property": "spin–orbit splittings at the band edges", "method": {"name": "r²SCAN with spin–orbit coupling", "program": "dft", "known_error": "In our tests on 11 semiconductors with no atom heavier than tellurium, r²SCAN's split-off energies were typically 5% under the measured ones (in Carrier and Wei, arXiv:cond-mat/0403409), while its gaps are usually too narrow, and its spin splittings have had only one test against measurement (Sakano et al., arXiv:1205.3005)."}, "notes": ["The bands, and so the gap, were made self-consistent with spin–orbit coupling, with no atom moved.", "The crystal has an inversion, which with time reversal keeps every level twofold, so no band's spins are split.", "Coordinates of k are in the reciprocal axes of the conventional cell.", "The remaining notes are on the crystal's structure and ground state.", "The gap of a halide in r²SCAN is typically 25 to 35% too narrow, by our tests."], "structure": {"cell": {"a": 5.097, "c": 4.436}, "sites": [["Mg", "1a", 0, 0, 0], ["Zn", "2d", "1/3", "2/3", 0.5], ["F", "6k", 0.3277, 0, 0.2547]], "relaxed_in": "r²SCAN", "starting_structure": "a calculated one, made by putting other elements into a structure from the Materials Project or the Crystallography Open Database and relaxing it with the learned potential PET-OMat"}, "values": {"r²SCAN_gap_without_the_coupling_eV": 5.31, "r²SCAN_gap_with_the_coupling_eV": 5.31, "valence_top_at": "near k = (0.67, −0.33, 0.1)", "conduction_bottom_at": "Γ", "valence_spin_splitting_meV": 0, "valence_spin_splitting_coefficient_α_eV_Å": 0, "conduction_spin_splitting_meV": 0, "conduction_spin_splitting_coefficient_α_eV_Å": 0}, "ground_state": {"method": "r²SCAN", "program": "dft", "energy_above_hull_meV_per_atom": 32, "magnetic_order": "none"}, "notes_on_the_results": {"notes": ["Without the coupling, neither edge is a threefold level that lies clear of the other bands, so no split-off energy is given.", "The remaining notes are on the crystal's structure and ground state.", "Another structure of this formula, one from Alexandria in space group P4_2/mnm, lies 30 meV per atom below the crystal."]}, "run_times": {"this_property": ["r²SCAN+SOC single point with band energies (9 atoms, 96 k-points, with a search for the band edges over many further k-points): 7 s on 16 vCPUs (AMD EPYC)."]}}